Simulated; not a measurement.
{"formula": "Rb2In7Bi", "space_group": "P-4m2", "property": "orbital make-up of the electronic states", "method": {"name": "r²SCAN, with Löwdin's projections of the states", "program": "our DFT code", "known_error": "In our tests on 61 crystals, our DFT code and VASP agreed within 0.05 eV on a centre and 1 point on a share nine times in ten, but another choice of orbitals often changes a share by 10 to 60% of itself, and typically moves a centre by 0.1 eV, or by 0.3 for an early metal's d and 0.7 for a metal's p."}, "notes": ["Our DFT code projects the states on free atoms' orbitals, made orthogonal by Löwdin's method, and our own script averages over energy, so counts and shares are approximate.", "A shell's centre is the mean energy of the middle 80% of its filled states, over all its element's atoms, and its marks are the means around their 10% and 90% points. Its count includes its share of the bonds, so a formally empty shell has one too.", "Energies are from the Fermi level, and states are counted down to −17 eV. A shell may have gaps between its marks, so its centre is a mean and needn't be a level. Weight in a distant band can pull a mark far out, and the centre too.", "Densities of states are of both spins, and are converged to about 5%, except beside narrow peaks and in dips. Those at the Fermi level are averaged over about 0.1 eV, so beside a steep edge they take in its tail.", "The empty d shell of Rb isn't projected on, though those of Ca, Sr and Ba are. So the other atoms' figures take in part of that weight, and can read up to about a fifth higher than they would beside one of those three.", "The rest of the states lies in shells that aren't named, such as most elements' outer s, or in no orbital, as between the atoms. Most metals' empty p shells aren't projected on, so their neighbours' counts and shares take in part of that weight.", "These states are calculated without spin–orbit coupling, which would split Bi 6p, In 5p and Rb 4p."], "values": {"filled_shells": {"Rb 4p": {"electrons_per_atom": 6.0, "centre_eV": -12.29, "lower_mark_eV": -12.4, "upper_mark_eV": -12.2}, "In 5s": {"electrons_per_atom": 1.2, "centre_eV": -5.36, "lower_mark_eV": -7.8, "upper_mark_eV": -2.0}, "In 5p": {"electrons_per_atom": 2.0, "centre_eV": -2.67, "lower_mark_eV": -7.6, "upper_mark_eV": -0.5}, "Bi 6s": {"electrons_per_atom": 1.7, "centre_eV": -10.93, "lower_mark_eV": -11.9, "upper_mark_eV": -4.9}, "Bi 6p": {"electrons_per_atom": 3.2, "centre_eV": -2.87, "lower_mark_eV": -6.5, "upper_mark_eV": -0.9}}, "states_at_the_fermi_level_per_eV_per_atom": 0.4, "mean_states_per_eV_per_atom_in_ranges_from_the_fermi_level": {"−1.5 to 0 eV": 0.47, "−0.3 to 0 eV": 0.34, "0 to 0.3 eV": 0.34, "0 to 1.5 eV": 0.36}, "shares_at_the_fermi_level_percent": {"In 5p": 72, "Bi 6p": 11, "In 5s": 11, "Bi 6s": 2, "the rest": 4}, "states_at_the_fermi_level_per_eV_per_atom_of_its_element": {"In 5s": 0.062, "In 5p": 0.42, "Bi 6s": 0.094, "Bi 6p": 0.44}}, "structure": {"cell": {"a": 5.096, "c": 12.451}, "sites": [["Rb", "2g", 0, 0.5, 0.2488], ["In", "1a", 0, 0, 0], ["In", "1b", 0.5, 0.5, 0], ["In", "1c", 0.5, 0.5, 0.5], ["In", "2g", 0, 0.5, 0.6378], ["In", "2g", 0, 0.5, 0.8701], ["Bi", "1d", 0, 0, 0.5]], "relaxed_in": "r²SCAN", "starting_structure": "a calculated one from the Alexandria database"}, "ground_state": {"method": "r²SCAN", "program": "our DFT code", "energy_above_hull_meV_per_atom": 21, "magnetic_order": "none"}, "notes_on_the_results": {"notes": ["Within 1.5 eV of the Fermi level the density of states, per eV and atom and averaged over about 0.1 eV, is highest (0.65) at −1.30 eV. It stays above half of that from −2.58 to +0.18 eV, which reaches beyond those 1.5 eV. Within 1.5 eV of the Fermi level it is lowest (0.23) at +0.35 eV."]}, "run_times": {"this_property": ["Our DFT code, r²SCAN single point with density of states (10 atoms, 147 k-points, 1,014-point k-mesh for the density of states): 51 s on 16 vCPUs (Intel Xeon)."]}}